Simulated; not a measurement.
{"formula": "GdMgAu", "space_group": "P-62m", "property": "a calculation that gave no result", "of": {"calculation": "a metal's optical spectrum", "settings": {"wavelength": 633, "thickness": 10, "windows": true}}, "method": {"name": "a metal's optical spectrum, for the crystal as relaxed in r²SCAN", "program": "dft"}, "notes": ["The remaining notes are on the crystal's structure and ground state.", "r²SCAN can choose the wrong magnetic order in a metal."], "caution": "The crystal's structure or ground state is in some doubt; see the notes after the results.", "structure": {"cell": {"a": 7.561, "c": 4.193}, "sites": [["Gd", "3f", 0.413, 0, 0], ["Mg", "3g", 0.7575, 0, 0.5], ["Au", "1a", 0, 0, 0], ["Au", "2d", "1/3", "2/3", 0.5]], "relaxed_in": "r²SCAN", "starting_structure": "a measured one from the Crystallography Open Database"}, "ground_state": {"method": "r²SCAN", "program": "dft", "energy_above_hull_meV_per_atom": 0, "magnetic_order": "antiferromagnetic", "kind_of_order_is_decided_in_this_method": false}, "notes_on_the_results": {"notes": ["It was stopped before it finished.", "The remaining notes are on the crystal's structure and ground state.", "The magnetic order is undecided, since the lowest states are too close to rank with confidence.", "A non-collinear magnetic order, of which none was calculated, is likely to be lower.", "In its magnetic order, a distortion strains the crystal by up to 0.3% and shifts atoms by up to 0.02 Å, which is averaged out in the structure that is given."]}, "run_times": {"this_calculation": ["r²SCAN single point with independent-particle optics, with its SCF unconverged (18 atoms, 288 k-points, 188 empty bands, spin-polarised): 24 min on 16 vCPUs (AMD EPYC).", "r²SCAN single point with independent-particle optics, unfinished (18 atoms, 288 k-points, 188 empty bands, spin-polarised): 7.5 h on 16 vCPUs (AMD EPYC).", "Together these used 126 vCPU-hours."]}}